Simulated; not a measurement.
{"formula": "Li4ReO5", "space_group": "P-1", "property": "band gap", "method": {"name": "HSE06, without phonons or spin–orbit coupling", "program": "dft", "known_error": "In our one test on a magnet of a 4d or 5d metal HSE06's gap was about 2 eV wider than the measured one, and in 44 magnetic insulators of 3d metals it missed by 0.7 eV on average."}, "notes": ["The least direct gap is taken within one spin.", "HSE06's band edges were sought on its k-mesh, at points where the ground state's bands lie at or near their edges, and where its own levels pointed to a narrower gap. So a place that symmetry doesn't fix is usually taken from those bands, and is only rough.", "Spin–orbit coupling, which is left out, may change this gap.", "An atomic sphere holds only a third to three quarters of a 4d or 5d ion's spin.", "Coordinates of k are in the reciprocal axes of the conventional cell.", "The remaining notes are on the crystal's structure and ground state.", "The magnetic orders were compared without spin–orbit coupling, which is strong on Re, and can change which is lowest.", "r²SCAN can choose the wrong magnetic order, or give one to a crystal that really has none."], "caution": "Some of these results are doubtful; see the notes after them.", "values": {"band_gap_eV": 1.68, "gap_type": "indirect", "valence_top_at": "near k = (0.32, 0.12, 0.2)", "conduction_bottom_at": "zone-boundary point k = (0.5, 0, −0.5)", "least_direct_gap_eV": 1.77, "least_direct_gap_at": "zone-boundary point k = (0.5, 0, −0.5)", "band_gap_with_spin_orbit_eV": null, "sizes_of_the_largest_moments_within_atomic_spheres_μB": {"Re": 0.42, "O": 0.1}}, "structure": {"cell": {"a": 4.993, "b": 5.075, "c": 7.726, "alpha": 108.19, "beta": 101.16, "gamma": 101.53}, "sites": [["Li", "1a", 0, 0, 0], ["Li", "1f", 0.5, 0, 0.5], ["Li", "2i", 0.0811, 0.1916, 0.6891], ["Li", "2i", 0.2028, 0.4039, 0.4048], ["Li", "2i", 0.2938, 0.5849, 0.0996], ["Re", "2i", 0.3928, 0.789, 0.7869], ["O", "2i", 0.0803, 0.6205, 0.8496], ["O", "2i", 0.1658, 0.805, 0.5651], ["O", "2i", 0.2803, 0.0049, 0.2425], ["O", "2i", 0.362, 0.1829, 0.9575], ["O", "2i", 0.4446, 0.4292, 0.6599]], "relaxed_in": "r²SCAN", "starting_structure": "a calculated one from the Open Quantum Materials Database"}, "ground_state": {"method": "r²SCAN", "program": "dft", "energy_above_hull_meV_per_atom": 15, "band_gap_eV": 0.46, "band_gap_with_spin_orbit_eV": 0.45, "magnetic_order": "ferromagnetic", "kind_of_order_is_decided_in_this_method": false}, "notes_on_the_results": {"notes": ["Both edges belong to the majority spin.", "HSE06 can hold up moments and open a false gap in a compound of a 4d or 5d metal that is really a metal, as many ruthenates and molybdates are.", "HSE06 with spin–orbit coupling isn't set up here for magnets. The change that the coupling makes in r²SCAN would leave a gap of 1.67 eV, but what it does to this partly filled shell there needn't hold in HSE06.", "The remaining notes are on the crystal's structure and ground state.", "The magnetic order is undecided, since the lowest states are too close to rank with confidence.", "The gap depends on the order: in r²SCAN and on the same k-points, another state, with opposed spins and no net moment, has a gap that is 0.16 eV wider."]}, "run_times": {"this_property": ["HSE06 single point with band energies (20 atoms, 48 k-points, bands at 9 k-points, spin-polarised): 54 s on 16 vCPUs (Intel Xeon)."]}}